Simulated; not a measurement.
{"formula": "Bi4V2O11", "space_group": "Cm", "property": "band gap", "method": {"name": "HSE06, without phonons or spin–orbit coupling, but for the values that name the coupling", "program": "dft", "known_error": "In our tests on 25 oxides of early transition metals to which it gave 2 to 4 eV, HSE06 missed the measured gap, mostly an edge of absorption, by 0.4 eV on average, and was usually too wide."}, "notes": ["HSE06's band edges were sought on its k-mesh, at points where the ground state's bands lie at or near their edges, and where its own levels pointed to a narrower gap. So a place that symmetry doesn't fix is usually taken from those bands, and is only rough.", "The change that spin–orbit coupling makes to the gap is from HSE06 made self-consistent with it.", "Coordinates of k are in the reciprocal axes of the conventional cell."], "caution": "The crystal's structure or ground state is in some doubt; see the notes after the results.", "values": {"band_gap_eV": 3.69, "gap_type": "indirect", "valence_top_at": "Γ", "conduction_bottom_at": "near k = (0, 0.67, 0)", "least_direct_gap_eV": 3.77, "least_direct_gap_at": "Γ", "band_gap_with_spin_orbit_eV": 3.41, "least_direct_gap_with_spin_orbit_eV": 3.51}, "structure": {"cell": {"a": 5.68, "b": 15.153, "c": 5.63, "beta": 92.21}, "sites": [["Bi", "4b", 0, 0.1612, 0], ["Bi", "4b", 0.0706, 0.3238, 0.4774], ["V", "2a", 0.0725, 0, 0.5125], ["V", "2a", 0.502, 0, 0.9422], ["O", "2a", 0.2795, 0, 0.119], ["O", "2a", 0.3731, 0, 0.6435], ["O", "2a", 0.9185, 0, 0.7546], ["O", "4b", 0.132, 0.3988, -0.0022], ["O", "4b", 0.3007, 0.2471, 0.2246], ["O", "4b", 0.3202, 0.2501, 0.7071], ["O", "4b", 0.4914, 0.4023, 0.3817]], "relaxed_in": "r²SCAN", "starting_structure": "a calculated one from the Alexandria database"}, "ground_state": {"method": "r²SCAN", "program": "dft", "energy_above_hull_meV_per_atom": 17, "band_gap_eV": 2.83, "band_gap_with_spin_orbit_eV": 2.65, "magnetic_order": "none"}, "notes_on_the_results": {"notes": ["At their nearest, the two edges' k-points lie 0.28 Å⁻¹ apart.", "The remaining notes are on the crystal's structure and ground state.", "The crystal's relaxation moved far from the starting structure.", "Such an estimate is often off by about 10 meV per atom. The estimate rests on a structure that a learned potential relaxed, and DFT didn't.", "Another structure of this formula, one from the Materials Project in space group P2_1/c, lies 11 meV per atom below the crystal."]}, "run_times": {"this_property": ["HSE06 single point with band energies, 2 runs (17 atoms): 25 s (20 k-points, bands at 3 k-points) and 29 s (36 k-points, bands at 4 k-points) on 16 vCPUs (AMD EPYC).", "HSE06+SOC single point with band energies (17 atoms, 20 k-points, bands at 3 k-points): 3.3 min on 16 vCPUs (AMD EPYC).", "Together these used 67 vCPU-minutes."]}}